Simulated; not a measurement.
{"material": "Pd(001) on LaAlO₃(10−14) (rhombohedral perovskite structure)", "family": "metal films on oxides and halides", "design": {"metal": "Pd(001)", "substrate": "LaAlO3(10-14)"}, "interface": "Pd(001) on LaAlO₃(10−14) (rhombohedral perovskite structure)", "metal_structure": "fcc", "model": "A clean film on a clean face, at 0 K. It is strained to a common cell with at least six of its atoms to a layer, and never to a smaller one or a multiple of that, even where the two lattices match, so it usually meets the face at many different sites. The work of adhesion is the work to part them, or twice the metal's surface energy if that is less. The contact angle follows from it by the Young–Dupré equation.", "method": "r²SCAN+rVV10 with PAW at 450 eV, in the DFT code. The learned potential PET-MAD searched for the face's reconstruction and the film's placing, and DFT relaxed the lowest that it found, with the ceramic's lower half held and the film's outer layers rigid. There is no dipole correction. Each material's crystal and surface energy, and an insulator's band edges, were calculated once beforehand, and aren't among this design's timed runs.", "check_against_measurements": {"summary": "The work of adhesion was compared with published wetting, mostly read at second hand (Harding 1970, Ogino 1973, Li 1992, Gladkikh 2015, and others). Nearly all is of liquid drops, whose works were divided by 0.78, the median ratio of the liquids' measured tensions to the calculated surface energies. On 46 pairs, changes were 0.73 J/m² off, against 0.84 for predicting none, but changes of substrate alone were no better than predicting none, and Fe, Co and Ni on silica came out about 1 J/m² too low. So the least change is supported only for a change of metal. A single contact angle, fitted to all pairs, does better, at 0.60. Pairs that reacted in the laboratory were left out, though some are allowed here, such as Ti on MgO. The angle was not scored, and the height and the barrier are unchecked. Three pairs that were found later, on Y₂O₃ and BaTiO₃, were missed by 0.4 to 0.6 J/m², and leave those figures nearly as they are. Only 16 of the listed crystals were compared, so the rest are unchecked, as are films of Sb, Bi and compounds.", "properties": {"work of adhesion": {"bar": "missed, with an error in a change of 0.73 J/m² where at most 0.45 was allowed, and 73% of signs right where 80% were needed", "least_change_taken_as_resolved": "0.8 J/m²"}}, "failed": {"a work of adhesion's change between two substrates": "an error in a change of 0.68 J/m², against a bar of 0.45 and 0.60 for predicting no change"}}, "work_of_adhesion_J_per_m2": 1.43, "work_to_part_J_per_m2": 1.43, "work_to_part_before_sides_relax_J_per_m2": 1.59, "work_to_part_by_PET_MAD_J_per_m2": 1.03, "contact_angle_degrees": 108, "metal_surface_energy_J_per_m2": 2.1, "ceramic_surface_energy_mean_of_both_faces_J_per_m2": 1.85, "first_layer_above_highest_ceramic_atom_angstrom": 1.74, "first_layer_to_nearest_ceramic_atom": {"Pd–O": {"least_angstrom": 2.03, "mean_angstrom": 2.63}, "Pd–La": {"least_angstrom": 3.11, "mean_angstrom": 3.29}, "Pd–Al": {"least_angstrom": 3.29, "mean_angstrom": 3.42}}, "in_the_top_angstrom_of_a_cell_of_the_bare_face": "4 O and 2 La", "area_angstrom2": 121.5, "film_principal_strains": [0.0307, -0.0273], "angle_as_laid_between_film_shortest_in_plane_bond_and_face_shortest_repeat_degrees": 0.0, "k_mesh": [5, 1, 1], "electron_barrier_with_HSE06_edges_eV": 2.22, "ceramic_HSE06_gap_on_its_mesh_eV": 5.29, "barrier_range_over_the_middle_atoms_eV": 0.29, "barrier_definition": "The bulk's HSE06 conduction edge, lined up on the electrostatic potential at the slab's middle atoms, less the slab's r²SCAN+rVV10 Fermi level. The range is the span of those atoms' line-ups. That span is between single sites of a thin, relaxed slab, and isn't the mean's error. In 173 test designs the innermost atoms alone moved the mean by at most about 0.25 eV.", "bulk_HSE06_and_r2SCAN_edges_seconds_on_16_CPUs": 36, "crystals": ["LaAlO₃ is indexed in R-3c, with a = 5.353 Å, c = 13.077 Å, as DFT relaxed it. It started from the Crystallography Open Database's entry 1521190, which PET-MAD relaxed first."], "structure_relaxed_by_PET_MAD": {"cell_angstrom": [[-3.093, 4.37, 0.0], [-18.522, -13.109, 0.0], [0.0, 0.0, 28.815]], "elements": ["O", "O", "O", "O", "O", "O", "La", "La", "La", "Al", "Al", "Al", "Al", "Al", "Al", "La", "La", "La", "O", "O", "O", "O", "O", "O", "O", "O", "O", "O", "O", "O", "O", "O", "O", "O", "O", "O", "La", "La", "La", "La", "La", "La", "Al", "Al", "Al", "Al", "Al", "Al", "O", "O", "O", "O", "O", "O", "O", "O", "O", "O", "O", "O", "O", "O", "O", "O", "O", "O", "La", "La", "La", "La", "La", "La", "Al", "Al", "Al", "Al", "Al", "Al", "O", "O", "O", "O", "O", "O", "O", "O", "O", "O", "O", "O", "O", "O", "O", "O", "O", "O", "La", "La", "La", "Al", "Al", "Al", "La", "La", "La", "Al", "Al", "Al", "O", "O", "O", "O", "O", "O", "O", "O", "O", "O", "O", "O", "Pd", "Pd", "Pd", "Pd", "Pd", "Pd", "Pd", "Pd", "Pd", "Pd", "Pd", "Pd", "Pd", "Pd", "Pd", "Pd", "Pd", "Pd", "Pd", "Pd", "Pd", "Pd", "Pd", "Pd", "Pd", "Pd", "Pd", "Pd", "Pd", "Pd", "Pd", "Pd", "Pd", "Pd", "Pd", "Pd", "Pd", "Pd", "Pd", "Pd", "Pd", "Pd", "Pd", "Pd", "Pd", "Pd", "Pd", "Pd", "Pd", "Pd", "Pd", "Pd", "Pd", "Pd", "Pd", "Pd", "Pd", "Pd", "Pd", "Pd", "Pd", "Pd", "Pd", "Pd"], "positions_angstrom": [[-5.192, 0.827, 5.5], [-11.366, -3.542, 5.5], [-17.54, -7.912, 5.5], [-7.125, -2.988, 5.5], [-13.299, -7.357, 5.5], [-19.473, -11.727, 5.5], [-6.18, -1.087, 6.442], [-12.354, -5.456, 6.442], [-18.528, -9.826, 6.442], [-6.291, -4.184, 6.59], [-12.465, -8.553, 6.59], [-18.639, -12.923, 6.59], [-6.043, 2.012, 6.59], [-12.217, -2.358, 6.59], [-18.391, -6.727, 6.59], [-3.085, 1.086, 6.442], [-9.259, -3.283, 6.442], [-15.433, -7.653, 6.442], [-7.694, 1.06, 6.476], [-13.868, -3.309, 6.476], [-20.042, -7.679, 6.476], [-1.564, -1.055, 6.476], [-7.738, -5.425, 6.476], [-13.912, -9.794, 6.476], [-3.945, -1.035, 7.612], [-10.119, -5.405, 7.612], [-16.293, -9.774, 7.612], [-2.294, 3.178, 7.612], [-8.467, -1.192, 7.612], [-14.641, -5.561, 7.612], [-5.43, 1.244, 8.087], [-11.604, -3.126, 8.087], [-17.778, -7.495, 8.087], [-6.812, -3.35, 8.087], [-12.986, -7.72, 8.087], [-19.16, -12.09, 8.087], [-1.53, -1.082, 9.212], [-7.704, -5.452, 9.212], [-13.878, -9.821, 9.212], [-7.708, 1.101, 9.212], [-13.882, -3.268, 9.212], [-20.056, -7.638, 9.212], [-4.616, 0.005, 9.183], [-10.79, -4.365, 9.183], [-16.963, -8.734, 9.183], [-7.71, -2.17, 9.183], [-13.883, -6.54, 9.183], [-20.057, -10.909, 9.183], [-3.015, 1.014, 9.175], [-9.189, -3.355, 9.175], [-15.363, -7.725, 9.175], [-6.226, -0.996, 9.175], [-12.399, -5.365, 9.175], [-18.573, -9.735, 9.175], [-2.43, 3.291, 10.459], [-8.604, -1.079, 10.459], [-14.777, -5.448, 10.459], [-3.884, -1.201, 10.459], [-10.058, -5.57, 10.459], [-16.232, -9.94, 10.459], [-5.257, 1.106, 10.608], [-11.431, -3.263, 10.608], [-17.605, -7.633, 10.608], [-6.884, -3.141, 10.608], [-13.058, -7.511, 10.608], [-19.232, -11.88, 10.608], [-6.151, -1.075, 11.846], [-12.33, -5.438, 11.844], [-18.501, -9.811, 11.84], [-3.063, 1.106, 11.843], [-9.239, -3.261, 11.838], [-15.415, -7.626, 11.845], [-6.142, -4.356, 11.882], [-12.324, -8.724, 11.887], [-18.497, -13.099, 11.881], [-6.158, 2.201, 11.888], [-12.336, -2.166, 11.881], [-18.505, -6.529, 11.883], [-7.629, 1.02, 11.878], [-13.813, -3.353, 11.877], [-19.984, -7.719, 11.886], [-1.586, -0.99, 11.88], [-7.755, -5.356, 11.886], [-13.926, -9.72, 11.878], [-3.947, -1.019, 13.049], [-10.15, -5.368, 12.998], [-16.307, -9.715, 12.991], [-2.267, 3.135, 12.997], [-8.414, -1.226, 12.989], [-14.624, -5.569, 13.047], [-6.784, -3.348, 13.44], [-12.972, -7.71, 13.472], [-19.144, -12.09, 13.438], [-5.418, 1.251, 13.47], [-11.599, -3.114, 13.435], [-17.766, -7.472, 13.438], [-1.513, -1.05, 14.635], [-7.692, -5.426, 14.617], [-13.858, -9.798, 14.645], [-4.538, -0.075, 14.478], [-10.72, -4.432, 14.451], [-16.896, -8.802, 14.45], [-7.684, 1.116, 14.649], [-13.848, -3.261, 14.639], [-20.028, -7.634, 14.62], [-7.752, -2.084, 14.447], [-13.933, -6.44, 14.478], [-20.099, -10.82, 14.45], [-3.016, 1.057, 14.497], [-9.198, -3.302, 14.476], [-15.382, -7.658, 14.502], [-6.169, -1.039, 14.504], [-12.358, -5.382, 14.497], [-18.525, -9.765, 14.477], [-20.964, -9.644, 15.538], [-8.606, -0.886, 15.52], [-14.719, -5.342, 15.727], [-3.762, -1.182, 15.727], [-9.897, -5.641, 15.537], [-16.048, -10.006, 15.52], [-35.821, -17.136, 17.471], [-33.566, -15.542, 17.469], [-31.11, -13.885, 17.467], [-28.88, -12.205, 17.376], [-26.617, -10.652, 17.427], [-24.219, -8.965, 17.421], [-22.0, -7.328, 17.38], [-38.18, -18.895, 17.474], [-37.437, -15.006, 17.427], [-35.041, -13.314, 17.422], [-32.75, -11.78, 17.379], [-30.509, -10.092, 17.473], [-28.088, -8.424, 17.472], [-25.829, -6.835, 17.47], [-23.443, -5.083, 17.466], [-39.631, -16.657, 17.375], [-37.764, -16.907, 19.407], [-35.46, -15.252, 19.433], [-33.135, -13.63, 19.404], [-30.818, -11.992, 19.389], [-28.504, -10.348, 19.406], [-26.184, -8.718, 19.434], [-23.877, -7.073, 19.403], [-21.558, -5.437, 19.389], [-36.21, -19.104, 19.407], [-33.91, -17.442, 19.417], [-31.58, -15.824, 19.402], [-29.273, -14.176, 19.419], [-26.969, -12.524, 19.409], [-24.642, -10.897, 19.417], [-22.336, -9.245, 19.403], [-20.011, -7.623, 19.42], [-35.835, -17.177, 21.369], [-33.52, -15.538, 21.369], [-31.205, -13.9, 21.369], [-28.89, -12.261, 21.369], [-26.574, -10.623, 21.369], [-24.259, -8.984, 21.369], [-21.944, -7.346, 21.369], [-38.15, -18.816, 21.369], [-37.382, -14.992, 21.369], [-35.066, -13.354, 21.369], [-32.751, -11.715, 21.369], [-30.436, -10.077, 21.369], [-28.121, -8.438, 21.369], [-25.806, -6.799, 21.369], [-23.49, -5.161, 21.369], [-39.697, -16.631, 21.369], [-37.766, -16.904, 23.315], [-35.451, -15.265, 23.315], [-33.136, -13.627, 23.315], [-30.82, -11.988, 23.315], [-28.505, -10.35, 23.315], [-26.19, -8.711, 23.315], [-23.875, -7.072, 23.315], [-21.56, -5.434, 23.315], [-36.22, -19.089, 23.315], [-33.905, -17.45, 23.315], [-31.589, -15.812, 23.315], [-29.274, -14.173, 23.315], [-26.959, -12.534, 23.315], [-24.644, -10.896, 23.315], [-22.328, -9.257, 23.315], [-20.013, -7.619, 23.315]]}, "structure_relaxed_by_DFT": {"cell_angstrom": [[-3.093, 4.37, 0.0], [-18.522, -13.109, 0.0], [0.0, 0.0, 28.815]], "elements": ["O", "O", "O", "O", "O", "O", "La", "La", "La", "Al", "Al", "Al", "Al", "Al", "Al", "La", "La", "La", "O", "O", "O", "O", "O", "O", "O", "O", "O", "O", "O", "O", "O", "O", "O", "O", "O", "O", "La", "La", "La", "La", "La", "La", "Al", "Al", "Al", "Al", "Al", "Al", "O", "O", "O", "O", "O", "O", "O", "O", "O", "O", "O", "O", "O", "O", "O", "O", "O", "O", "La", "La", "La", "La", "La", "La", "Al", "Al", "Al", "Al", "Al", "Al", "O", "O", "O", "O", "O", "O", "O", "O", "O", "O", "O", "O", "O", "O", "O", "O", "O", "O", "La", "La", "La", "Al", "Al", "Al", "La", "La", "La", "Al", "Al", "Al", "O", "O", "O", "O", "O", "O", "O", "O", "O", "O", "O", "O", "Pd", "Pd", "Pd", "Pd", "Pd", "Pd", "Pd", "Pd", "Pd", "Pd", "Pd", "Pd", "Pd", "Pd", "Pd", "Pd", "Pd", "Pd", "Pd", "Pd", "Pd", "Pd", "Pd", "Pd", "Pd", "Pd", "Pd", "Pd", "Pd", "Pd", "Pd", "Pd", "Pd", "Pd", "Pd", "Pd", "Pd", "Pd", "Pd", "Pd", "Pd", "Pd", "Pd", "Pd", "Pd", "Pd", "Pd", "Pd", "Pd", "Pd", "Pd", "Pd", "Pd", "Pd", "Pd", "Pd", "Pd", "Pd", "Pd", "Pd", "Pd", "Pd", "Pd", "Pd"], "positions_angstrom": [[-5.192, 0.827, 5.5], [-11.366, -3.542, 5.5], [-17.54, -7.912, 5.5], [-7.125, -2.988, 5.5], [-13.299, -7.357, 5.5], [-19.473, -11.727, 5.5], [-6.18, -1.087, 6.442], [-12.354, -5.456, 6.442], [-18.528, -9.826, 6.442], [-6.291, -4.184, 6.59], [-12.465, -8.553, 6.59], [-18.639, -12.923, 6.59], [-6.043, 2.012, 6.59], [-12.217, -2.358, 6.59], [-18.391, -6.727, 6.59], [-3.085, 1.086, 6.442], [-9.259, -3.283, 6.442], [-15.433, -7.653, 6.442], [-7.694, 1.06, 6.476], [-13.868, -3.309, 6.476], [-20.042, -7.679, 6.476], [-1.564, -1.055, 6.476], [-7.738, -5.425, 6.476], [-13.912, -9.794, 6.476], [-3.945, -1.035, 7.612], [-10.119, -5.405, 7.612], [-16.293, -9.774, 7.612], [-2.294, 3.178, 7.612], [-8.467, -1.192, 7.612], [-14.641, -5.561, 7.612], [-5.43, 1.244, 8.087], [-11.604, -3.126, 8.087], [-17.778, -7.495, 8.087], [-6.812, -3.35, 8.087], [-12.986, -7.72, 8.087], [-19.16, -12.09, 8.087], [-1.53, -1.082, 9.212], [-7.704, -5.452, 9.212], [-13.878, -9.821, 9.212], [-7.708, 1.101, 9.212], [-13.882, -3.268, 9.212], [-20.056, -7.638, 9.212], [-4.616, 0.005, 9.183], [-10.79, -4.365, 9.183], [-16.963, -8.734, 9.183], [-7.71, -2.17, 9.183], [-13.883, -6.54, 9.183], [-20.057, -10.909, 9.183], [-3.015, 1.014, 9.175], [-9.189, -3.355, 9.175], [-15.363, -7.725, 9.175], [-6.226, -0.996, 9.175], [-12.399, -5.365, 9.175], [-18.573, -9.735, 9.175], [-2.43, 3.291, 10.459], [-8.604, -1.079, 10.459], [-14.777, -5.448, 10.459], [-3.884, -1.201, 10.459], [-10.058, -5.57, 10.459], [-16.232, -9.94, 10.459], [-5.257, 1.106, 10.608], [-11.431, -3.263, 10.608], [-17.605, -7.633, 10.608], [-6.884, -3.141, 10.608], [-13.058, -7.511, 10.608], [-19.232, -11.88, 10.608], [-6.15, -1.078, 11.85], [-12.33, -5.442, 11.849], [-18.501, -9.815, 11.841], [-3.063, 1.103, 11.849], [-9.238, -3.262, 11.841], [-15.414, -7.628, 11.851], [-6.141, -4.357, 11.878], [-12.322, -8.724, 11.881], [-18.496, -13.101, 11.879], [-6.155, 2.203, 11.88], [-12.337, -2.163, 11.88], [-18.504, -6.528, 11.878], [-7.628, 1.022, 11.875], [-13.813, -3.35, 11.876], [-19.981, -7.718, 11.884], [-1.585, -0.989, 11.875], [-7.754, -5.354, 11.884], [-13.926, -9.718, 11.875], [-3.946, -1.012, 13.034], [-10.148, -5.356, 12.987], [-16.306, -9.713, 12.983], [-2.258, 3.133, 12.988], [-8.413, -1.224, 12.984], [-14.619, -5.572, 13.034], [-6.78, -3.342, 13.436], [-12.973, -7.706, 13.456], [-19.146, -12.095, 13.436], [-5.41, 1.249, 13.456], [-11.603, -3.11, 13.437], [-17.759, -7.469, 13.437], [-1.52, -1.064, 14.622], [-7.689, -5.427, 14.594], [-13.849, -9.796, 14.618], [-4.532, -0.084, 14.473], [-10.713, -4.442, 14.444], [-16.886, -8.815, 14.443], [-7.671, 1.116, 14.614], [-13.859, -3.269, 14.622], [-20.027, -7.634, 14.592], [-7.758, -2.071, 14.443], [-13.937, -6.435, 14.471], [-20.103, -10.814, 14.445], [-3.018, 1.058, 14.492], [-9.199, -3.298, 14.457], [-15.377, -7.663, 14.492], [-6.17, -1.031, 14.493], [-12.357, -5.385, 14.491], [-18.522, -9.764, 14.456], [-20.972, -9.636, 15.519], [-8.606, -0.872, 15.512], [-14.736, -5.332, 15.684], [-3.756, -1.208, 15.683], [-9.891, -5.652, 15.518], [-16.037, -10.014, 15.509], [-35.811, -17.149, 17.445], [-33.572, -15.571, 17.44], [-31.15, -13.861, 17.457], [-28.903, -12.224, 17.397], [-26.631, -10.661, 17.404], [-24.23, -8.954, 17.402], [-21.999, -7.333, 17.384], [-38.219, -18.883, 17.459], [-37.432, -15.035, 17.403], [-35.026, -13.338, 17.401], [-32.769, -11.753, 17.384], [-30.52, -10.118, 17.461], [-28.082, -8.426, 17.443], [-25.85, -6.838, 17.438], [-23.44, -5.1, 17.456], [-39.662, -16.65, 17.388], [-37.772, -16.903, 19.374], [-35.461, -15.265, 19.392], [-33.151, -13.631, 19.372], [-30.832, -11.989, 19.38], [-28.509, -10.351, 19.376], [-26.193, -8.721, 19.392], [-23.887, -7.078, 19.373], [-21.57, -5.436, 19.38], [-36.221, -19.095, 19.368], [-33.908, -17.461, 19.373], [-31.6, -15.822, 19.366], [-29.287, -14.175, 19.395], [-26.966, -12.529, 19.367], [-24.654, -10.896, 19.372], [-22.346, -9.257, 19.364], [-20.025, -7.62, 19.396], [-35.843, -17.18, 21.304], [-33.528, -15.541, 21.304], [-31.212, -13.903, 21.304], [-28.897, -12.264, 21.304], [-26.582, -10.626, 21.304], [-24.267, -8.987, 21.304], [-21.951, -7.348, 21.304], [-38.158, -18.818, 21.304], [-37.389, -14.995, 21.304], [-35.074, -13.356, 21.304], [-32.758, -11.718, 21.304], [-30.443, -10.079, 21.304], [-28.128, -8.441, 21.304], [-25.813, -6.802, 21.304], [-23.498, -5.164, 21.304], [-39.704, -16.634, 21.304], [-37.773, -16.907, 23.25], [-35.458, -15.268, 23.25], [-33.143, -13.63, 23.25], [-30.828, -11.991, 23.25], [-28.513, -10.352, 23.25], [-26.197, -8.714, 23.25], [-23.882, -7.075, 23.25], [-21.567, -5.437, 23.25], [-36.227, -19.092, 23.25], [-33.912, -17.453, 23.25], [-31.597, -15.814, 23.25], [-29.282, -14.176, 23.25], [-26.966, -12.537, 23.25], [-24.651, -10.899, 23.25], [-22.336, -9.26, 23.25], [-20.021, -7.621, 23.25]]}, "run_times": ["search of a film's placings with PET-MAD (184 atoms): 138 s on 16 vCPUs (AMD EPYC).", "r²SCAN+rVV10 relaxation of a slab, 5 runs (64 to 184 atoms): 81 to 625 s each on 16 vCPUs (AMD EPYC, Intel Xeon).", "r²SCAN+rVV10 levels of a slab (184 atoms): 121 s on 16 vCPUs (AMD EPYC)."]}